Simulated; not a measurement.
{"series": "Core levels after adsorption of TiF4 on hydroxylated SiO₂", "what_changes": "its form and face", "about": "These values are gathered from the members' own records, and the series may have further members that aren't given here. A pair of members is compared in the methods that have both. The methods disagree on it if two put it in opposite orders, each by more than any stated margin, and it's otherwise too close to tell if one is within that margin. Signs are counted likewise. A percentage is null where the mean size is within the margin. Agreement between methods doesn't show that they're right.", "quantities": [{"quantity": "Ti 2p3/2 binding energy from the clean face's vacuum level, in eV", "methods_and_checks": ["Plane-wave PAW DFT in VASP 6.6.1, as the difference of total energies with and without a core hole, corrected on a surface for the hole's periodic images. Each functional takes the same structure, which r²SCAN+rVV10 in our DFT code relaxed, mostly from a learned potential's proposal. Each element's binding energies are tied to one measured line, so the functionals' agreement on their size shows little, and it's their changes between members that test them. The runs have a frozen core, and on our test molecules r²SCAN's 2p shifts of Al, Si, P and S were on average 6 to 7% larger than all-electron PySCF's, by up to 0.6 eV, and some metals' were off by as large a share or more. A small shift whose initial- and final-state parts nearly cancel can be off by a larger one. A member with unlike atoms of an element gives the sort that its note names. Unless the quantity names an element, that atom can be of another element from one member to the next, as the one that binds comes first. Outside metals each face has its own zero, its vacuum level, so a change of binding energy between faces includes that of their potentials, and spectra wouldn't show it as it stands. Members can differ in their site and coverage, and their own records have the known errors."], "members": [{"member": "α-quartz SiO₂(0001) with 9.7 geminal silanols per nm²", "note": "2p3/2 of Ti in TiF4, bonded to 4 F, and to 2 O of the surface; its own record has a doubt; its sort is unchecked against measurements. Its energy was slow to settle, probably as electrons drifted into a level that the hole pulls down, so every functional's value may include some or all of that transfer.", "r²SCAN": 465.22, "HSE06": 465.59, "PBEsol": 464.73}, {"member": "α-cristobalite SiO₂(101) with 4.9 single silanols per nm²", "note": "2p3/2 of Ti in TiF4, bonded to 4 F, and to 2 O of the surface; its own record has a doubt; its sort is unchecked against measurements. Its energy was slow to settle, probably as electrons drifted into a level that the hole pulls down, so every functional's value may include some or all of that transfer. Its values, but for PBEsol's, are from a second start, which stops sooner, with less transfer of electrons, and where a transfer is real the first may be the better.", "HSE06": 466.26, "PBEsol": 465.39}, {"member": "amorphous SiO₂ with 4.1 OH per nm²", "note": "2p3/2 of Ti in TiF4, bonded to 4 F, and to 2 O of the surface; its own record has a doubt; its sort is unchecked against measurements. Its energy was slow to settle, probably as electrons drifted into a level that the hole pulls down, so every functional's value may include some or all of that transfer. Its values, but for PBEsol's, are from a second start, which stops sooner, with less transfer of electrons, and where a transfer is real the first may be the better.", "r²SCAN": 465.51, "HSE06": 465.86, "PBEsol": 465.0}]}, {"quantity": "shift from free TiF4's Ti bonded to 4 F, in eV", "methods_and_checks": ["Plane-wave PAW DFT in VASP 6.6.1, as the difference of total energies with and without a core hole, corrected on a surface for the hole's periodic images. Each functional takes the same structure, which r²SCAN+rVV10 in our DFT code relaxed, mostly from a learned potential's proposal. Each element's binding energies are tied to one measured line, so the functionals' agreement on their size shows little, and it's their changes between members that test them. The runs have a frozen core, and on our test molecules r²SCAN's 2p shifts of Al, Si, P and S were on average 6 to 7% larger than all-electron PySCF's, by up to 0.6 eV, and some metals' were off by as large a share or more. A small shift whose initial- and final-state parts nearly cancel can be off by a larger one. A member with unlike atoms of an element gives the sort that its note names. Unless the quantity names an element, that atom can be of another element from one member to the next, as the one that binds comes first. Outside metals each face has its own zero, its vacuum level, so a change of binding energy between faces includes that of their potentials, and spectra wouldn't show it as it stands. Members can differ in their site and coverage, and their own records have the known errors."], "members": [{"member": "α-quartz SiO₂(0001) with 9.7 geminal silanols per nm²", "note": "2p3/2 of Ti in TiF4, bonded to 4 F, and to 2 O of the surface; counted from free TiF4's Ti bonded to 4 F; its own record has a doubt; its sort is unchecked against measurements. Its energy was slow to settle, probably as electrons drifted into a level that the hole pulls down, so every functional's value may include some or all of that transfer.", "r²SCAN": -2.15, "HSE06": -2.04, "PBEsol": -2.21}, {"member": "α-cristobalite SiO₂(101) with 4.9 single silanols per nm²", "note": "2p3/2 of Ti in TiF4, bonded to 4 F, and to 2 O of the surface; counted from free TiF4's Ti bonded to 4 F; its own record has a doubt; its sort is unchecked against measurements. Its energy was slow to settle, probably as electrons drifted into a level that the hole pulls down, so every functional's value may include some or all of that transfer. Its values, but for PBEsol's, are from a second start, which stops sooner, with less transfer of electrons, and where a transfer is real the first may be the better.", "HSE06": -1.38, "PBEsol": -1.55}, {"member": "amorphous SiO₂ with 4.1 OH per nm²", "note": "2p3/2 of Ti in TiF4, bonded to 4 F, and to 2 O of the surface; counted from free TiF4's Ti bonded to 4 F; its own record has a doubt; its sort is unchecked against measurements. Its energy was slow to settle, probably as electrons drifted into a level that the hole pulls down, so every functional's value may include some or all of that transfer. Its values, but for PBEsol's, are from a second start, which stops sooner, with less transfer of electrons, and where a transfer is real the first may be the better.", "r²SCAN": -1.86, "HSE06": -1.78, "PBEsol": -1.94}]}, {"quantity": "F 1s binding energy from the clean face's vacuum level, in eV", "methods_and_checks": ["Plane-wave PAW DFT in VASP 6.6.1, as the difference of total energies with and without a core hole, corrected on a surface for the hole's periodic images. Each functional takes the same structure, which r²SCAN+rVV10 in our DFT code relaxed, mostly from a learned potential's proposal. Each element's binding energies are tied to one measured line, so the functionals' agreement on their size shows little, and it's their changes between members that test them. The runs have a frozen core, and on our test molecules r²SCAN's 2p shifts of Al, Si, P and S were on average 6 to 7% larger than all-electron PySCF's, by up to 0.6 eV, and some metals' were off by as large a share or more. A small shift whose initial- and final-state parts nearly cancel can be off by a larger one. A member with unlike atoms of an element gives the sort that its note names. Unless the quantity names an element, that atom can be of another element from one member to the next, as the one that binds comes first. Outside metals each face has its own zero, its vacuum level, so a change of binding energy between faces includes that of their potentials, and spectra wouldn't show it as it stands. Members can differ in their site and coverage, and their own records have the known errors."], "members": [{"member": "α-quartz SiO₂(0001) with 9.7 geminal silanols per nm²", "note": "1s of F in TiF4, bonded to Ti; its sort is unchecked against measurements", "r²SCAN": 690.27, "HSE06": 690.24, "PBEsol": 690.22}, {"member": "α-cristobalite SiO₂(101) with 4.9 single silanols per nm²", "note": "1s of F in TiF4, bonded to Ti; its sort is unchecked against measurements", "r²SCAN": 690.93, "HSE06": 690.92, "PBEsol": 690.9}, {"member": "amorphous SiO₂ with 4.1 OH per nm²", "note": "1s of F in TiF4, bonded to Ti; its sort is unchecked against measurements", "r²SCAN": 690.51, "HSE06": 690.49, "PBEsol": 690.47}], "agreement": {"margin": 0.1, "all methods": {"on_each_member's_sign": {"agree": 3, "disagree": 0}, "on_each_pair's_order": {"agree": 3, "disagree": 0}}, "HSE06 against r²SCAN": {"on_each_member's_sign": {"agree": 3, "disagree": 0}, "on_each_pair's_order": {"agree": 3, "disagree": 0}, "mean_difference": -0.02, "mean_absolute_difference_as_percent_of_the_mean_size": 0.0, "mean_absolute_difference_in_changes_between_members_as_percent_of_their_mean_size": 3.0}, "PBEsol against r²SCAN": {"on_each_member's_sign": {"agree": 3, "disagree": 0}, "on_each_pair's_order": {"agree": 3, "disagree": 0}, "mean_difference": -0.04, "mean_absolute_difference_as_percent_of_the_mean_size": 0.0, "mean_absolute_difference_in_changes_between_members_as_percent_of_their_mean_size": 3.0}}}, {"quantity": "shift from free TiF4's F bonded to Ti, in eV", "methods_and_checks": ["Plane-wave PAW DFT in VASP 6.6.1, as the difference of total energies with and without a core hole, corrected on a surface for the hole's periodic images. Each functional takes the same structure, which r²SCAN+rVV10 in our DFT code relaxed, mostly from a learned potential's proposal. Each element's binding energies are tied to one measured line, so the functionals' agreement on their size shows little, and it's their changes between members that test them. The runs have a frozen core, and on our test molecules r²SCAN's 2p shifts of Al, Si, P and S were on average 6 to 7% larger than all-electron PySCF's, by up to 0.6 eV, and some metals' were off by as large a share or more. A small shift whose initial- and final-state parts nearly cancel can be off by a larger one. A member with unlike atoms of an element gives the sort that its note names. Unless the quantity names an element, that atom can be of another element from one member to the next, as the one that binds comes first. Outside metals each face has its own zero, its vacuum level, so a change of binding energy between faces includes that of their potentials, and spectra wouldn't show it as it stands. Members can differ in their site and coverage, and their own records have the known errors."], "members": [{"member": "α-quartz SiO₂(0001) with 9.7 geminal silanols per nm²", "note": "1s of F in TiF4, bonded to Ti; counted from free TiF4's F bonded to Ti; its sort is unchecked against measurements", "r²SCAN": -2.56, "HSE06": -2.61, "PBEsol": -2.59}, {"member": "α-cristobalite SiO₂(101) with 4.9 single silanols per nm²", "note": "1s of F in TiF4, bonded to Ti; counted from free TiF4's F bonded to Ti; its sort is unchecked against measurements", "r²SCAN": -1.89, "HSE06": -1.94, "PBEsol": -1.91}, {"member": "amorphous SiO₂ with 4.1 OH per nm²", "note": "1s of F in TiF4, bonded to Ti; counted from free TiF4's F bonded to Ti; its sort is unchecked against measurements", "r²SCAN": -2.31, "HSE06": -2.36, "PBEsol": -2.34}], "agreement": {"margin": 0.1, "all methods": {"on_each_member's_sign": {"agree": 3, "disagree": 0}, "on_each_pair's_order": {"agree": 3, "disagree": 0}}, "HSE06 against r²SCAN": {"on_each_member's_sign": {"agree": 3, "disagree": 0}, "on_each_pair's_order": {"agree": 3, "disagree": 0}, "mean_difference": -0.05, "mean_absolute_difference_as_percent_of_the_mean_size": 2.2, "mean_absolute_difference_in_changes_between_members_as_percent_of_their_mean_size": 0.0}, "PBEsol against r²SCAN": {"on_each_member's_sign": {"agree": 3, "disagree": 0}, "on_each_pair's_order": {"agree": 3, "disagree": 0}, "mean_difference": -0.0267, "mean_absolute_difference_as_percent_of_the_mean_size": 1.2, "mean_absolute_difference_in_changes_between_members_as_percent_of_their_mean_size": 1.5}}}, {"quantity": "shift from the substrate's own line, of a surface atom that the species has changed, in eV", "methods_and_checks": ["Plane-wave PAW DFT in VASP 6.6.1, as the difference of total energies with and without a core hole, corrected on a surface for the hole's periodic images. Each functional takes the same structure, which r²SCAN+rVV10 in our DFT code relaxed, mostly from a learned potential's proposal. Each element's binding energies are tied to one measured line, so the functionals' agreement on their size shows little, and it's their changes between members that test them. The runs have a frozen core, and on our test molecules r²SCAN's 2p shifts of Al, Si, P and S were on average 6 to 7% larger than all-electron PySCF's, by up to 0.6 eV, and some metals' were off by as large a share or more. A small shift whose initial- and final-state parts nearly cancel can be off by a larger one. A member with unlike atoms of an element gives the sort that its note names. Unless the quantity names an element, that atom can be of another element from one member to the next, as the one that binds comes first. Outside metals each face has its own zero, its vacuum level, so a change of binding energy between faces includes that of their potentials, and spectra wouldn't show it as it stands. Members can differ in their site and coverage, and their own records have the known errors."], "members": [{"member": "α-quartz SiO₂(0001) with 9.7 geminal silanols per nm²", "note": "1s of surface O bonded to H and Si, and to Ti of the species; its sort is unchecked against measurements", "r²SCAN": 0.79, "HSE06": 0.85, "PBEsol": 0.71}, {"member": "α-cristobalite SiO₂(101) with 4.9 single silanols per nm²", "note": "1s of surface O bonded to H and Si, and to Ti of the species; its sort is unchecked against measurements", "r²SCAN": 1.51, "HSE06": 1.55, "PBEsol": 1.45}, {"member": "amorphous SiO₂ with 4.1 OH per nm²", "note": "1s of surface O bonded to H and Si, and to Ti of the species; the mean of 1 at 0.35 and 1 at 1.33 in r²SCAN; its sort is unchecked against measurements", "r²SCAN": 0.84, "HSE06": 0.9, "PBEsol": 0.78}], "agreement": {"margin": 0.1, "all methods": {"on_each_member's_sign": {"agree": 3, "disagree": 0}, "on_each_pair's_order": {"agree": 2, "disagree": 0, "too_close_to_tell": 1}}, "HSE06 against r²SCAN": {"on_each_member's_sign": {"agree": 3, "disagree": 0}, "on_each_pair's_order": {"agree": 2, "disagree": 0, "too_close_to_tell": 1}, "mean_difference": 0.0533, "mean_absolute_difference_as_percent_of_the_mean_size": 5.1, "mean_absolute_difference_in_changes_between_members_as_percent_of_their_mean_size": 2.8}, "PBEsol against r²SCAN": {"on_each_member's_sign": {"agree": 3, "disagree": 0}, "on_each_pair's_order": {"agree": 2, "disagree": 0, "too_close_to_tell": 1}, "mean_difference": -0.0667, "mean_absolute_difference_as_percent_of_the_mean_size": 6.4, "mean_absolute_difference_in_changes_between_members_as_percent_of_their_mean_size": 2.8}}}]}